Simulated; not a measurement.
{"formula": "MgZnO2", "space_group": "R-3m", "property": "point defect", "of": {"defect": "Mg vacancy"}, "method": {"name": "HSE06 supercell at one k-point, with the atoms held where r²SCAN left them after a search in PBEsol, and corrected for its size", "program": "VASP 6.6.1, with our DFT code for the band gap and the permittivities, and pydefect 0.10.1 for the correction", "known_error": "This sort of defect wasn't checked systematically, but donors' levels deeper than 0.1 eV were 0.3 eV from measured ones on average, and anion vacancies' 0.5 eV; it binds localised holes less deeply than our study in r²SCAN, by up to 2 eV in the widest gaps."}, "notes": ["Charges from +2 to −2 were calculated, in a supercell of 80 atoms whose images lie 9.9 Å apart. There, at one mean-value k-point, away from Γ, VASP relaxed 23 defect structures with PBEsol, and then, with r²SCAN, the best at each charge that the defect held. A relaxation stops, often at its first step in the second functional, once it is predicted to gain under 4 meV more in the first or 8 meV in the second, and that gain is counted. One that runs out of steps may have up to 50 meV left. The size correction (after Kumagai and Oba) uses a static permittivity of 14.0 to 16.5 by axis.", "At a charge of 0 or above, the vacancy's holes can bond the anions around it in many ways. So further starting structures brought those anions together, or moved one towards the empty site. The most promising new structures, if any, were also relaxed in r²SCAN, and count where it finds them clearly lower. A still lower one isn't ruled out.", "Only the nearest neighbours are listed, so longer bonds may be left out.", "The remaining notes are on the crystal's structure and ground state.", "The gap in r²SCAN is typically 20 to 30% too narrow, by our tests."], "caution": "Some of these results are doubtful; see the notes after them.", "structure": {"cell": {"a": 3.001, "c": 14.626}, "sites": [["Mg", "3a", 0, 0, 0], ["Zn", "3b", 0, 0, 0.5], ["O", "6c", 0, 0, 0.2523]], "relaxed_in": "r²SCAN", "starting_structure": "a calculated one from the Alexandria database"}, "values": {"host_band_gap_eV": 4.47, "stable_charges": [2, -1, -2], "transition_levels": [{"charges": "+2/-1", "above_valence_band_eV": 0.57, "below_conduction_band_eV": 3.9}, {"charges": "-1/-2", "above_valence_band_eV": 0.78, "below_conduction_band_eV": 3.69}]}, "ground_state": {"method": "r²SCAN", "program": "our DFT code", "energy_above_hull_meV_per_atom": 50, "magnetic_order": "none"}, "notes_on_the_results": {"notes": ["VASP then ran HSE06 on four of the defect's structures and on the perfect cell, with the atoms held. Those are the states that were stable in r²SCAN or might become so, and the hybrid hasn't tested any other charge. The valence-band top is the perfect cell's highest level, moved by r²SCAN's step from its k-point to the true top, and the gap of 4.5 eV is HSE06's by our DFT code.", "As the Fermi level rises through the gap, the defect's charge goes from +2 to −1, then −2. (+2/−1) lies 0.57 eV above the valence-band top and 3.90 eV below the conduction-band bottom. It takes more than one electron at once (negative U), and there the charge +1 lies at most 1.14 eV higher (as −1 with free holes) and 0 lies 0.30 eV higher. (−1/−2) lies 0.78 eV above the valence-band top and 3.69 eV below the conduction-band bottom.", "Counting from the valence-band top, the study from r²SCAN's energies, in the same gap, has (+2/−1) unsettled at 0.39 eV; (−1/−2) at 1.37 eV. That study's energy at a charge of −1 isn't plain r²SCAN's, whose self-interaction tends to spread a carrier. The trapped hole's energy is taken from its orbital, as calculated in the same structure without that carrier. Not all of that study's levels are settled.", "At a charge of −2, its 6 nearest O (at first 2.10 Å away) move about 0.15 Å outwards. At a charge of −1, with one unpaired electron and 39% of the atoms' spin on one O, its 6 nearest O (at first 2.10 Å away) move about 0.15 Å outwards. At a charge of +2, one O atom nearby moves 1.7 Å, into the empty site, and then has 2 O at 1.50 Å.", "At a charge of +2, HSE06 leaves a force of 1.3 eV/Å, net of any in the perfect cell, on an atom, so that state might gain up to some tenths of an eV by relaxing. With self-interaction taken out, the study in r²SCAN traps a hole 1.37 eV from the valence-band top, at a charge of −1. Methods can differ by half an eV or more on such a carrier, even on one structure.", "HSE06 often makes so wide a gap too narrow, by a few tenths of an eV or, in the widest, by over 2 eV, so levels may lie further from one edge or both than is given, and one just inside the true gap may be missed."]}, "run_times": {"this_property": ["Our DFT code, r²SCAN single point (4 atoms, 256 k-points): 5 s on 4 vCPUs (AMD EPYC).", "Our DFT code, HSE06 single point with band energies (4 atoms, 196 k-points, bands at 2 k-points): 9 s on 16 vCPUs (AMD EPYC).", "Our DFT code, r²SCAN single point with band energies (4 atoms, 500 k-points, bands at 4 k-points): 3 s on 4 vCPUs (AMD EPYC).", "Our DFT code, r²SCAN DFPT Γ-point phonons, permittivity and Born charges with their ground state (4 atoms, 256 k-points, further k-points of its own for the field's response): 10 s on 4 vCPUs (AMD EPYC).", "pydefect, finite-size charge corrections, 25 runs: 2 to 4 s each on 4 vCPUs, summing to 60 s.", "Its runs, timed or not, include those on the perfect crystal, and the semilocal search for the defect's structures."]}}